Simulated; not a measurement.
{"formula": "TlCu3Te3", "space_group": "R-3", "property": "relaxed structure and formation energy", "method": {"name": "r²SCAN+rVV10", "program": "our DFT code"}, "notes": ["A learned potential took the relaxation's first steps, and DFT finished it. No distortion of lower symmetry was looked for, except any that an order of spins or orbitals brings, so the crystal may be unstable against one.", "The values with spin–orbit coupling rest on a further run, with no atom moved. All the others leave it out. In our tests on six compounds, our DFT code and VASP differed by 0.01 eV per atom on average in the coupling's effect on the formation energy.", "The hull is built from a list of measured and predicted phases of these elements, in the same method. Most of those were relaxed by a learned potential and then loosely by DFT, which in a few left the potential's cell as it was.", "In our tests the cohesive energies of 22 transition metals missed by 0.4 eV per atom on average, and a compound carries its elements' errors in proportion.", "Without spin–orbit coupling, which lowers free atoms of Tl, Pb, Bi and Po, the cohesive energy is too high.", "The states at the Fermi level are averaged over about 0.1 eV.", "The formation energy is relative to hcp Tl, fcc Cu and trigonal Te.", "Our list of phases has no other structure of this formula, so none was compared."], "values": {"formation_energy_eV_per_atom": -0.11, "energy_above_hull_meV_per_atom": 41, "cohesive_energy_eV_per_atom": 3.29, "band_gap_eV": 0.0, "states_at_fermi_level_per_eV_per_atom": 0.63, "unenhanced_sommerfeld_coefficient_mJ_per_K2_per_mol_of_atoms": 1.49, "density_g_per_cm3": 7.21, "volume_Å3_per_atom": 25.6, "magnetic_order": "none", "formation_energy_with_spin_orbit_eV_per_atom": -0.094, "band_gap_with_spin_orbit_eV": 0.0, "states_at_fermi_level_with_spin_orbit_per_eV_per_atom": 0.63, "dimensions_of_bonding": 3, "is_polar": false, "nearest_neighbours_Å": {"Cu–Te": 2.57, "Tl–Te": 3.3}, "neighbours": {"Tl": "6 Te (3 at 3.30 and 3 at 3.36 Å) [TlTe₆ octahedron, angles 75 to 104°]", "Cu": "4 Te (1 at 2.57, 2 at 2.59 and 1 at 2.61 Å) and 3 Cu (2 at 2.72 and 1 at 2.92 Å) [CuTe₄ tetrahedron, angles 99 to 116°]", "Te": "4 Cu (1 at 2.57, 2 at 2.59 and 1 at 2.61 Å) and 2 Tl at 3.30 and 3.36 Å"}, "lowest_mixture_of_other_formulas": [{"formula": "TlCu2Te2", "space_group": "I4/mmm", "share_of_atoms": 0.714, "formation_energy_eV_per_atom": -0.184, "structure_is_from": "the Materials Project"}, {"formula": "CuTe", "space_group": "Pmmn", "share_of_atoms": 0.286, "formation_energy_eV_per_atom": -0.069, "structure_is_from": "the Materials Project"}], "energy_above_that_mixture_meV_per_atom": 41}, "structure": {"cell": {"a": 7.067, "c": 24.858}, "sites": [["Tl", "6c", 0, 0, 0.164], ["Cu", "18f", 0.0067, 0.3256, 0.9701], ["Te", "18f", 0.0069, 0.3456, 0.0735]], "relaxed_in": "r²SCAN+rVV10", "before_relaxation": {"source": "a calculated one from the Alexandria database", "space_group": "R-3", "cell": {"a": 7.153, "c": 25.66}, "sites": [["Tl", "6c", 0, 0, 0.1637], ["Cu", "18f", 0.0041, 0.3258, 0.9705], ["Te", "18f", 0.0033, 0.3425, 0.072]]}}, "notes_on_the_results": {"notes": ["Through its 6 Te, Tl shares edges with 3 Tl and 6 Cu, and corners with 12 Cu. Through its 4 Te, Cu shares edges with 2 Tl and 3 Cu, and corners with 4 Tl and 6 Cu (Cu–Te–Cu 99 to 108°).", "The relaxed crystal is itself among the listed phases, one from Alexandria.", "No lower state came from starting with parallel or opposed spins."], "on_the_method": {"known_error": "On compounds with a large volume per atom in our tests, it missed measured formation enthalpies by 0.06 eV per atom and volumes by 1.7% on average. Its competing phases and elements may have used any of our builds. Put on one zero, their energies agreed within 0.13 meV per atom in nine of ten, but about one magnetic run in fifty ended in another state."}}, "run_times": {"relaxation_and_ground_state": ["The learned potential PET-MAD, first guess at the structure, which DFT may not use (14 atoms): 19 s on 4 vCPUs (AMD EPYC).", "Our DFT code, r²SCAN+rVV10 single point, 2 runs (14 atoms): 20 s (100 k-points, light settings) and 22 s (25 k-points, spin-polarised) on 4 vCPUs (Intel Xeon).", "Our DFT code, r²SCAN+rVV10 single point, 9 runs (light settings): from 6 s (14 atoms, 100 k-points, spin-polarised) to 30 s (28 atoms, 54 k-points, spin-polarised) on 16 vCPUs, summing to 1.9 min.", "Our DFT code, r²SCAN+rVV10 relaxation, 3 runs (14 atoms): from 5 s (128 k-points, 2 steps) to 17 s (245 k-points, 3 steps) on 16 vCPUs, summing to 32 s.", "Our DFT code, r²SCAN+rVV10 single point with band energies (14 atoms, 196 k-points, bands at 112 k-points): 44 s on 16 vCPUs (Intel Xeon).", "Our DFT code, r²SCAN+rVV10 single point with density of states (14 atoms, 4×4×4 k-mesh, 8×8×8 k-mesh for the density of states): 7 s on 16 vCPUs (AMD EPYC).", "Our DFT code, r²SCAN+rVV10+SOC single point with density of states (14 atoms, 4×4×4 k-mesh, 8×8×8 k-mesh for the density of states): 35 s on 16 vCPUs (Intel Xeon).", "Together these used 67 vCPU-minutes."]}}